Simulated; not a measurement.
{"formula": "SnV2O7", "space_group": "Pa-3", "property": "phonon spectrum", "method": {"name": "harmonic phonons by finite displacements in r²SCAN", "program": "Our DFT code for the forces and phonopy 4.13 for the interpolation, with our own scripts for the force constants and sums", "known_error": "In our tests of r²SCAN, 11 of 136 crystals with a measured structure had an imaginary mode, and in 7 crystals whose lowest mode was at 20i to 73i cm⁻¹, VASP's lay within 9 cm⁻¹ of it."}, "notes": ["The force constants are from frozen waves at 4 distinct wavevectors, on a superlattice that is at least 17 Å across.", "The LO–TO splitting is from Born charges and ε∞ found by perturbation theory in our DFT code with r²SCAN.", "The zone's boundary is listed only where a wave doubles the cell.", "The dispersion's lines are in the reciprocal axes of the conventional cell, and run from Γ up to the wave that doubles the primitive cell. A point with * is interpolated, which is least sure for the lowest branches, and can make a real mode imaginary. At ζ = 0 the longitudinal modes have their shift for that direction. Only the lowest and the highest modes are listed, and … stands for the rest.", "A negative frequency is an imaginary one.", "The values leave out spin–orbit coupling.", "The remaining notes are on the crystal's structure and ground state.", "In our tests on thirteen oxides of pentavalent V, the gap in r²SCAN was from 13% narrower than the measured one to 30% wider, and more often wider."], "caution": "Some of these results are doubtful; see the notes after them.", "values": {"has_imaginary_modes": true, "most_imaginary_frequency_cm-1": -32, "most_imaginary_at": "R", "highest_frequency_cm-1": 1056, "optical_frequencies_at_gamma_cm-1": [56, 58, 58, 63, 63, 63, 84, 84, 84, 96, 98, 98, 98, 107, 107, 107, 126, 126, 145, 145, 145, 160, 160, 160, 162, 162, 162, 185, 186, 186, 201, 201, 201, 208, 208, 208, 236, 239, 239, 239, 239, 247, 247, 252, 252, 252, 260, 260, 260, 264, 264, 264, 264, 264, 275, 275, 275, 309, 309, 309, 313, 313, 318, 318, 318, 352, 352, 374, 374, 374, 374, 376, 376, 376, 393, 393, 393, 406, 406, 407, 407, 407, 410, 410, 410, 495, 501, 501, 501, 779, 779, 779, 782, 825, 825, 833, 833, 833, 894, 894, 894, 899, 899, 902, 902, 902, 984, 984, 984, 1004, 1006, 1006, 1006, 1023, 1055, 1055, 1055], "frequencies_at_zone_boundary_cm-1": {"R": [-32, -32, -32, -32, 73, 73, 73, 73, 80, 80, 80, 80, 82, 82, 82, 82, 102, 102, 102, 102, 140, 140, 140, 140, 174, 174, 174, 174, 189, 189, 189, 189, 220, 220, 220, 220, 227, 227, 227, 227, 232, 232, 232, 232, 247, 247, 247, 247, 253, 253, 253, 253, 256, 256, 256, 256, 292, 292, 292, 292, 300, 300, 300, 300, 322, 322, 322, 322, 355, 355, 355, 355, 366, 366, 366, 366, 404, 404, 404, 404, 405, 405, 405, 405, 406, 406, 406, 406, 510, 510, 510, 510, 744, 744, 744, 744, 828, 828, 828, 828, 897, 897, 897, 897, 902, 902, 902, 902, 998, 998, 998, 998, 1004, 1004, 1004, 1004, 1055, 1055, 1055, 1055], "M": [-17, -17, -17, -17, 50, 50, 50, 50, 76, 76, 76, 76, 105, 105, 105, 105, 117, 117, 117, 117, 147, 147, 147, 147, 156, 156, 156, 156, 187, 187, 187, 187, 207, 207, 207, 207, 228, 228, 228, 228, 231, 231, 231, 231, 247, 247, 247, 247, 251, 251, 251, 251, 263, 263, 263, 263, 278, 278, 278, 278, 310, 310, 310, 310, 323, 323, 323, 323, 357, 357, 357, 357, 374, 374, 374, 374, 388, 388, 388, 388, 404, 404, 404, 404, 412, 412, 412, 412, 506, 506, 506, 506, 757, 757, 757, 757, 848, 848, 848, 848, 877, 877, 877, 877, 900, 900, 900, 900, 996, 996, 996, 996, 1006, 1006, 1006, 1006, 1055, 1055, 1055, 1055], "X": [9, 9, 46, 46, 61, 61, 68, 68, 74, 74, 76, 76, 83, 83, 104, 104, 110, 110, 122, 122, 127, 127, 140, 140, 161, 161, 176, 176, 185, 185, 189, 189, 201, 201, 211, 211, 216, 216, 217, 217, 233, 233, 236, 236, 238, 238, 240, 240, 246, 246, 254, 254, 266, 266, 276, 276, 277, 277, 282, 282, 311, 311, 315, 315, 318, 318, 319, 319, 361, 361, 362, 362, 370, 370, 375, 375, 388, 388, 395, 395, 404, 404, 406, 406, 409, 409, 410, 410, 502, 502, 504, 504, 765, 765, 784, 784, 829, 829, 859, 859, 868, 868, 881, 881, 897, 897, 901, 901, 990, 990, 995, 995, 1002, 1002, 1014, 1014, 1051, 1051, 1056, 1056]}, "dispersion_cm-1": {"(ζ, 0, 0)": {"ζ = 0": [0, 0, 0, 56, 58, 58, 63, 63, 64, 84, 84, 86, 96, 98, 98, 98, 107, 107, 110, 126, 126, 145, 145, 148, 160, 160, "…", 1005, 1006, 1006, 1023, 1046, 1055, 1055, 1055], "ζ = 1/4*": [-7, 26, 43, 49, 56, 56, 62, 64, 65, 73, 78, 80, 84, 101, 103, 105, "…", 1020, 1048, 1054, 1056, 1056], "ζ = 3/8*": [-20, 35, 37, 51, 55, 63, 66, 70, 70, 71, 76, 78, 78, 96, 97, "…", 1017, 1050, 1053, 1056, 1056], "ζ = 1/2": [9, 9, 46, 46, 61, 61, 68, 68, 74, 74, 76, 76, 83, 83, 104, 104, 110, 110, 122, 122, 127, 127, 140, 140, 161, 161, 176, 176, 185, 185, "…", 995, 995, 1002, 1002, 1014, 1014, 1051, 1051, 1056, 1056]}, "(ζ, ζ, 0)": {"ζ = 0": [0, 0, 0, 56, 58, 58, 63, 63, 64, 84, 84, 86, 96, 98, 98, 98, 107, 107, 110, 126, 126, 145, 145, 148, 160, 160, "…", 1005, 1006, 1006, 1023, 1046, 1055, 1055, 1055], "ζ = 1/4*": [-16, 8, 29, 41, 45, 53, 59, 62, 72, 77, 78, 81, 90, 100, 102, "…", 1018, 1049, 1055, 1055, 1056], "ζ = 3/8*": [-29, -19, -11, 33, 42, 49, 57, 63, 70, 75, 76, 87, 93, 99, 100, "…", 1012, 1052, 1054, 1055, 1056], "ζ = 1/2": [-17, -17, -17, -17, 50, 50, 50, 50, 75, 75, 75, 75, 105, 105, 105, 105, 117, 117, 117, 117, 147, 147, 147, 147, 156, 156, 156, 156, 187, 187, 187, 187, 207, 207, 207, 207, 228, 228, 228, 228, 231, 231, 231, 231, 247, 247, 247, 247, 251, 251, 251, 251, 263, 263, 263, 263, 278, 278, 278, 278, "…", 877, 877, 877, 877, 900, 900, 900, 900, 996, 996, 996, 996, 1006, 1006, 1006, 1006, 1055, 1055, 1055, 1055]}, "(ζ, ζ, ζ)": {"ζ = 0": [0, 0, 0, 56, 58, 58, 63, 63, 64, 84, 84, 86, 96, 98, 98, 98, 107, 107, 110, 126, 126, 145, 145, 148, 160, 160, "…", 1005, 1006, 1006, 1023, 1046, 1055, 1055, 1055], "ζ = 1/4*": [17, 21, 21, 33, 44, 44, 52, 58, 58, 63, 85, 85, 98, 98, 103, 110, 114, 114, 119, 132, 132, 142, 142, "…", 1005, 1005, 1015, 1051, 1055, 1055, 1056], "ζ = 1/2": [-32, -32, -32, -32, 73, 73, 73, 73, 80, 80, 80, 80, 82, 82, 82, 82, 102, 102, 102, 102, 140, 140, 140, 140, 174, 174, 174, 174, 189, 189, 189, 189, 220, 220, 220, 220, 227, 227, 227, 227, 232, 232, 232, 232, 247, 247, 247, 247, 253, 253, 253, 253, 256, 256, 256, 256, 292, 292, 292, 292, "…", 897, 897, 897, 897, 902, 902, 902, 902, 998, 998, 998, 998, 1004, 1004, 1004, 1004, 1055, 1055, 1055, 1055]}}, "density_of_states": {"bin_width_cm-1": 100, "percent_of_modes": [10, 15, 23, 17, 7, 3, 0, 3, 8, 5, 7], "percent_imaginary": 1.3}, "mean_frequency_cm-1": null, "zero_point_energy_meV_per_atom": null, "vibrational_entropy_J_per_K_mol_atoms": null, "isochoric_heat_capacity_J_per_K_mol_atoms": null}, "structure": {"cell": {"a": 8.77}, "sites": [["Sn", "4a", 0, 0, 0], ["V", "8c", 0.3839, 0.3839, 0.3839], ["O", "4b", 0.5, 0.5, 0.5], ["O", "24d", 0.0616, 0.7011, 0.4033]], "relaxed_in": "r²SCAN", "starting_structure": "a calculated one from the Materials Project"}, "ground_state": {"method": "r²SCAN", "program": "our DFT code", "energy_above_hull_meV_per_atom": 0, "magnetic_order": "none"}, "notes_on_the_results": {"notes": ["There are imaginary modes at 2 of the 4 wavevectors that were calculated. The lowest calculated mode is 32i cm⁻¹ at R. It has 80% of its kinetic energy on O and 20% on V. O moves furthest. So the crystal would distort at 0 K, unless zero-point motion prevents it. Heat can make such a structure stable, which harmonic phonons can't show.", "The optical frequencies at Γ are without the shift of the longitudinal modes, which takes none above the highest.", "The sums over the modes don't count as values, since they need every mode to be real. With every imaginary mode, which is 1.3% of all, taken as a real one of the same size, the sums over the zone give a mean frequency of 403 cm⁻¹, a zero-point energy of 74.9 meV per atom, and at 298 K an entropy of 21.5 and a heat capacity of 18.1 J/(K·mol of atoms). The lowest gap in the spectrum runs from 325 to 349 cm⁻¹."]}, "run_times": {"this_property": ["Our DFT code, r²SCAN single point (40 atoms, 32 k-points): 26 s on 4 vCPUs (AMD EPYC).", "Our DFT code, r²SCAN single point, 47 runs: from 28 s (40 atoms, 32 k-points) to 78 s (80 atoms, 16 k-points) on 16 vCPUs (AMD EPYC), summing to 39 min.", "Our DFT code, r²SCAN DFPT permittivity and Born charges with their ground state (40 atoms, 3×3×3 k-mesh, further k-points of its own for the field's response): 2.1 min on 4 vCPUs (Intel Xeon 6975P-C).", "phonopy, phonon spectrum and thermal properties from given force constants (40 atoms): 9 s on 4 vCPUs (Intel Xeon).", "phonopy, phonon density of states from given force constants (40 atoms): 2 s on 4 vCPUs (Intel Xeon).", "phonopy, phonon dispersion from given force constants (40 atoms): 2 s on 4 vCPUs (Intel Xeon).", "Together these used 11 vCPU-hours."]}}